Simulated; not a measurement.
{"formula": "LaPt5Ga2", "space_group": "Immm", "property": "plasma frequency and Fermi velocity", "method": {"name": "r²SCAN", "program": "The DFT code and BoltzTraP2 26.3.1", "known_error": "In our tests on 28 metals, its plasma frequencies missed the measured ones by 13% in the median and were mostly too high, most of all in the magnets Fe and FeSn, at 1.7 and 2.6 times the measured."}, "notes": ["BoltzTraP2 interpolated the bands from 645 irreducible k-points. The sums over the Fermi surface are at 300 K, without spin–orbit coupling. The plasma frequency is Drude's, unscreened. All electrons are taken to have one mean free path λ, which isn't calculated. Correlations that make electrons heavier are left out."], "structure": {"cell": {"a": 3.966, "b": 7.153, "c": 9.983}, "sites": [["La", "2a", 0, 0, 0], ["Pt", "2d", 0.5, 0, 0.5], ["Pt", "8l", 0, 0.1967, 0.3571], ["Ga", "4j", 0.5, 0, 0.2545]], "relaxed_in": "r²SCAN", "starting_structure": "a calculated one from the Alexandria database"}, "values": {"plasma_frequency_eV": 4.15, "rms_fermi_velocity_1e5_m_per_s": 5.26, "resistivity_times_mean_free_path_1e-16_ohm_m2": 16.1, "lowest_plasma_frequency_eV": 3.11, "highest_plasma_frequency_eV": 4.65, "resistivity_times_mean_free_path_along_best_axis_1e-16_ohm_m2": 13.2, "resistivity_times_mean_free_path_along_worst_axis_1e-16_ohm_m2": 26.3}, "ground_state": {"method": "r²SCAN", "program": "dft", "energy_above_hull_meV_per_atom": 59, "magnetic_order": "none"}, "notes_on_the_results": {"notes": ["The plasma frequency is 4.65 eV along b, 4.51 along a and 3.11 along c, with a root mean square of 4.15. On their own k-mesh, these sums have 0.42 states per eV and atom at the Fermi level.", "The resistivity times λ is 13.2 × 10⁻¹⁶ Ω m² along b, 13.8 along a and 26.3 along c, with a harmonic mean of 16.1."]}, "run_times": {"this_property": ["r²SCAN single point with band energies (8 atoms, 320 k-points, bands at 98 k-points): 20 s on 4 vCPUs (AMD EPYC).", "r²SCAN single point with band energies, 4 runs (8 atoms, 320 k-points): from 12 s (bands at 268 k-points) to 15 s (bands at 645 k-points) on 16 vCPUs (AMD EPYC), summing to 55 s.", "BoltzTraP2, band interpolation and Boltzmann transport, 3 runs (8 atoms, 5 bands): from 4 s (268 irreducible k-points) to 6 s (645 irreducible k-points) on 4 vCPUs (AMD EPYC), summing to 15 s.", "Together these used 17 vCPU-minutes."]}}